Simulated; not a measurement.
{"formula": "BaBr2", "space_group": "Pnma", "property": "the gap's shift by zero-point motion and by warming, and its slope", "method": {"name": "the gap with temperature, starting from the crystal as relaxed in r²SCAN+rVV10", "program": "VASP 6.6.1; our DFT code; the learned potential PET-OMAD; the learned potential PET-MAD", "settings": {"functional": "r2SCAN"}, "run_in": "r²SCAN", "by_quantity": ["band gap: r²SCAN+rVV10's gap plus its shift to 300 K, by r²SCAN's harmonic phonons, and in part a learned potential's expansion of a structure that it relaxed and DFT didn't", "slope of the gap with temperature, zero-point shift of the gap: r²SCAN's harmonic phonons, and in part a learned potential's expansion of a structure that it relaxed and DFT didn't"], "in_general": "Second-order perturbation theory (Allen, Heine and Cardona, non-adiabatic) shifts the ground state's band edges by PBEsol's or r²SCAN's harmonic phonons, corrected for long polar waves. Thermal expansion comes from a learned potential, which relaxes the crystal itself, and its effect from the ground state's method. Anharmonicity, spin–orbit coupling and excitons are omitted. PBE's zero-point shifts mostly lie within 25% of measured ones (Miglio and others, 2020), and slopes are usually too gentle. A run that names no functional takes r²SCAN where the tool allows that for the crystal, and otherwise PBEsol. In our tests on 15 crystals, r²SCAN's zero-point shifts were 40% over measured ones at the median. PBEsol's shifts are ABINIT's or Quantum ESPRESSO 7.5's, with our own pseudopotentials. r²SCAN's are VASP's, from displaced supercells. Our scripts join the sums and work out α, the expansion, supercells' force constants and, outside ABINIT, the longest waves."}, "caution": "Some of these results are doubtful; see the notes after them.", "structure": {"cell": {"a": 8.232, "b": 4.932, "c": 9.921}, "sites": [["Ba", "4c", 0.2487, 0.25, 0.1199], ["Br", "4c", 0.0292, 0.25, 0.8294], ["Br", "4c", 0.1438, 0.25, 0.4312]], "relaxed_in": "r²SCAN+rVV10", "starting_structure": "a measured one from the Crystallography Open Database"}, "values": {"zero-point_shift_of_the_gap_with_r²SCAN's_phonons_in_meV": -195, "shift_of_the_gap_at_300_K_from_the_static_crystal's_with_r²SCAN's_phonons_in_meV": -464, "change_of_the_gap_with_temperature_near_300_K_with_r²SCAN's_phonons_in_meV/K": -1.194, "change_of_the_gap_with_temperature_near_300_K_at_a_fixed_lattice_with_r²SCAN's_phonons_in_meV/K": -1.395, "zero-point_shift_of_the_gap_at_a_fixed_lattice_with_r²SCAN's_phonons_in_meV": -206, "shift_of_the_gap_at_300_K_at_a_fixed_lattice_with_r²SCAN's_phonons_in_meV": -529, "band_gap_at_300_K_with_r²SCAN's_phonons_in_eV": 4.2, "Fröhlich_coupling_α_of_the_more_strongly_coupled_carrier_with_r²SCAN's_phonons": 6.4}, "notes_on_the_results": {"notes": ["The gap with temperature, by the non-adiabatic theory of Allen, Heine and Cardona in VASP, with r²SCAN's electrons and harmonic phonons in the ground state's own cell. Between the ground state's band edges this calculation has a gap of 4.72 eV.", "At a fixed lattice, zero-point motion moves the valence edge (at Γ) by +132 meV and the conduction edge (at Γ) by −73, and so the gap by −206. At 300 K these are +373, −155 and −529 meV.", "For comparison, the long-range field of polar phonons alone would bind a hole by 109 meV (α = 6.4, with ⟨√m⟩² = 1.5 electron masses), and an electron by 71 meV (α = 4.2, with ⟨√m⟩² = 0.65 electron masses). That is Fröhlich's αħω, with ε∞ = 3.5, ε₀ = 9.5 and a mean polar phonon of 17 meV. The Born charges and ε∞ are by perturbation theory in our DFT code, with r²SCAN.", "The phonons' mean energy is 11 meV. The atoms' root mean square displacements along one axis at 0 and 300 K are, in pm: Br 5.2 and 14.1; Ba 4.4 and 13.4.", "The thermal expansion is by the quasi-harmonic approximation to first order, in the learned potential PET-OMAD, on a structure that the potential relaxed and DFT didn't. Put on the ground state's own cell, it changes the volume by +0.41% at 0 K and +2.16% at 300 K, by which temperature it has changed a by +0.80%, b by +0.89% and c by +0.45%. In r²SCAN+rVV10 that moves the gap by +11 and +65 meV, with a slope of +0.201 meV/K near 300 K. A second learned potential, PET-MAD, gives its own expansion, likewise of a structure that it relaxed, by which the gap in r²SCAN+rVV10 moves by +13 and +86 meV, with a slope of +0.258 meV/K. Such potentials' expansions are typically 10 to 20% off measurement, and they often err on which axis expands more.", "In all, the gap lies −195 meV from the static crystal's at 0 K, and −464 meV at 300 K. Near 300 K it changes by −1.194 meV/K: −1.395 by vibrations and +0.201 by expansion. With r²SCAN+rVV10's static gap of 4.66 eV, that leaves 4.20 eV at 300 K.", "The phonons were calculated in one supercell, of 96 atoms and with one wave vector for its electrons, and interpolated to a mesh of 10×16×8, with a correction for longer polar waves. Halving that mesh moves the shifts at 0 and 300 K by 45 and 22 meV, and the slope by 0.31 meV/K, so they are rough. A hole couples so strongly that it may well trap itself, which this theory leaves out. The sum's broadening, of 20 meV, makes the polar phonons' part of the slope a tenth or two too steep."], "on_the_method": {"caveats": ["The phonons were calculated in one supercell, of 96 atoms and with one wave vector for its electrons, and interpolated to a mesh of 10×16×8, with a correction for longer polar waves. Halving that mesh moves the shifts at 0 and 300 K by 45 and 22 meV, and the slope by 0.31 meV/K, so they are rough.", "A hole couples so strongly that it may well trap itself, which this theory leaves out.", "A second learned potential, PET-MAD, gives its own expansion, likewise of a structure that it relaxed, by which the gap in r²SCAN+rVV10 moves by +13 and +86 meV, with a slope of +0.258 meV/K. Such potentials' expansions are typically 10 to 20% off measurement, and they often err on which axis expands more."]}}, "run_times": {"this_calculation": ["Our DFT code, r²SCAN single point (12 atoms, 24 k-points): 4 s on 4 vCPUs (AMD EPYC).", "Our DFT code, r²SCAN DFPT permittivity and Born charges with their ground state (12 atoms, 24 k-points, 96-point k-mesh for the field's response in a reduced basis): 1.8 min on 16 vCPUs (Intel Xeon).", "The learned potential PET-OMAD, relaxation, and quasi-harmonic phonons in supercells (12-atom unit cell): 79 s on 4 vCPUs (AMD EPYC).", "Our DFT code, r²SCAN+rVV10 single point, 7 runs (12 atoms, 108 k-points): 16 to 24 s each on 4 vCPUs (AMD EPYC), summing to 2.4 min.", "Our DFT code, r²SCAN+rVV10 single point with band energies, 7 runs (12 atoms, 24 k-points, bands at 52 k-points): 7 to 19 s each on 16 vCPUs, summing to 94 s.", "Our DFT code, r²SCAN+rVV10 single point with band energies, 3 runs (12 atoms, 24 k-points): from 19 s (bands at 4 k-points) to 22 s (bands at 10 k-points) on 4 vCPUs (Intel Xeon), summing to 60 s.", "The learned potential PET-MAD, relaxation, and quasi-harmonic phonons in supercells (12-atom unit cell): 1.9 min on 4 vCPUs (AMD EPYC)."]}}